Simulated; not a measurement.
{"formula": "Li2LaNpO6", "space_group": "R-3", "property": "refractive index and optical absorption", "method": {"name": "r²SCAN by independent particles, moved to HSE06's gap, without excitons, local fields, phonons or spin–orbit coupling", "program": "dft", "known_error": "In our tests on 54 crystals with direct gaps over 1.2 eV, it missed the refractive index measured below the gap by 3% on average, while Abbe numbers were about a quarter too high, and absorption near the edge was often only half the measured."}, "notes": ["The onsets share the error of HSE06's gap. In our three tests on gaps that end in an empty f level, HSE06 without spin–orbit coupling lay 0 to 1.1 eV above the measured optical gap.", "Coordinates of k are in the reciprocal axes of the conventional cell.", "The remaining notes are on the crystal's structure and ground state.", "Where empty 5f levels set the gap, that in r²SCAN can be far narrower than a hybrid functional's, and we haven't tested it against measurement.", "With spin–orbit coupling a gap in r²SCAN is usually too narrow, so it needn't be nearer the real one than the gap without."], "caution": "Some of these results are doubtful; see the notes after them.", "values": {"refractive_index_at_long_wavelengths": 2.06, "electronic_permittivity": 4.24, "refractive_index_at_589_nm": 2.13, "birefringence_at_long_wavelengths": 0.002, "birefringence_at_589_nm": 0.005, "abbe_number": 19, "onset_of_direct_absorption_at_1_per_μm_eV": 3.21, "onset_above_band_gap_eV": 0.02, "onset_of_direct_absorption_at_10_per_μm_eV": 4.2, "direct_absorption_at_589_nm_per_μm": 0, "efficiency_of_an_ideal_solar_cell_0.5_μm_thick_by_direct_absorption_percent": 2.3}, "structure": {"cell": {"a": 5.33, "c": 16.504}, "sites": [["Li", "6c", 0, 0, 0.1965], ["La", "3a", 0, 0, 0], ["Np", "3b", 0, 0, 0.5], ["O", "18f", 0.0156, 0.3579, 0.2346]], "relaxed_in": "r²SCAN", "starting_structure": "a calculated one from the Alexandria database"}, "ground_state": {"method": "r²SCAN", "program": "dft", "energy_above_hull_meV_per_atom": 50, "magnetic_order": "none"}, "notes_on_the_results": {"notes": ["Every transition is moved up by 1.75 eV, which makes the least direct gap 3.20 eV, as in HSE06. That is also its band gap, to within 0.02 eV.", "The transition across r²SCAN's least direct gap, at a point near k = (0.11, 0.19, 0.33), is forbidden or nearly so: its Kane energy 2|p|²/m is under 0.01 eV. No transition at that point up to 3.0 eV higher has a mean Kane energy of 1 eV.", "The polarisations' onsets lie close together: their spread, from where one reaches 1 per μm to where all do, is 0.03 eV.", "Up to 10 eV, the mean ε₂, smoothed by 0.1 eV, has peaks of 5.7 at 4.8 eV, 3.3 at 6.4 eV, 7.4 at 7.5 eV and 5.2 at 9.2 eV.", "Sunlight (AM1.5G) offers 1.1 mA/cm² above the band gap of 3.19 eV, of which a film 500 nm thick on a mirror, with no reflection at its front, absorbs 0.9. With only the radiative loss of a perfect absorber with that gap, a film's efficiency would be 2.3%. That is as uncertain as the absorption near the edge.", "The shift exceeds the gap that it corrects, so the strength of the absorption near the edge is uncertain. With an empty 5f shell, the real absorption can begin far under HSE06's gap. UO₃'s begins about 1 eV under it (Wei et al., Chem. Sci. 16, 6744, 2025), and uranyl salts absorb from 2.5 eV (Skrodzki et al., Sci. Rep. 8, 11629, 2018), though our HSE06 gives UO₂F₂ a gap of 5.0 eV. If p, d or f levels of Np form a band edge, spin–orbit coupling mixes them, which can brighten a weak or forbidden transition, though not one that parity forbids. r²SCAN misplaces the f levels of La and Np, so the transitions from or to them are unreliable.", "Spin–orbit coupling, which is left out, narrows the least direct gap by 0.35 eV, and may move the onsets by as much. A solar cell's efficiency could be far from this one."]}, "run_times": {"this_property": ["HSE06 single point with band energies (10 atoms, 100 k-points, bands at 5 k-points): 87 s on 16 vCPUs (Intel Xeon).", "r²SCAN single point with independent-particle optics, 2 runs (10 atoms, 162 k-points): 32 s (1 k-point for the optics, 38 empty bands) and 28 min (54 empty bands, k·p interpolation between the k-points) on 4 vCPUs (Intel Xeon).", "Together these used 2.3 vCPU-hours."]}}